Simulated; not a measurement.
{"formula": "FeCoGe4", "space_group": "Cmmm", "property": "surface energy and work function", "of": {"face": "(1 1 0)", "terminations": ["half a plane of Ge, with Co at 1.25 Å beneath it as cut", "half a plane of Ge, with Ge at 0.37 Å and Fe at 1.62 Å beneath it as cut"]}, "method": {"name": "r²SCAN on a slab", "program": "dft"}, "notes": ["The cut leaves half of one plane on each side, and a face that ends in a whole plane can have very different values.", "The cut breaks 11.5 Co–Ge (2.30 to 2.33 Å) and 2.9 Fe–Ge (2.29 Å) bonds per nm², for the two new faces together.", "The slab's two sides differ, so its energy and stress are their means, and any pair of numbers is in the order of the terminations.", "The slab is bare and stoichiometric. A learned potential (PET-OMat) chose its cut and starting positions, from which r²SCAN relaxed it, with its middle held.", "The remaining notes are on the crystal's structure and ground state.", "r²SCAN puts the magnetic metals Cr, Fe and Co too low in energy beside many of their compounds, so one that has been made can seem unstable, most of all where that element is among its competing phases.", "r²SCAN can give a metal moments that are too large, or that the real one lacks, and can choose the wrong order."], "caution": "Some of these results are doubtful; see the notes after them.", "structure": {"cell": {"a": 8.13, "b": 8.111, "c": 3.019}, "sites": [["Fe", "2a", 0, 0, 0], ["Co", "2c", 0.5, 0, 0.5], ["Ge", "4g", 0.2818, 0, 0], ["Ge", "4j", 0, 0.2167, 0.5]], "relaxed_in": "r²SCAN", "starting_structure": "a calculated one from the Alexandria database", "slab": {"atoms": 24, "thickness_A": 11.5, "surface_cell": {"a": 5.74, "b": 6.04, "gamma": 90.0}}}, "values": {"mean_surface_energy_J_per_m2": null, "work_function_eV": null}, "ground_state": {"method": "r²SCAN", "program": "dft", "energy_above_hull_meV_per_atom": 191, "magnetic_order": "ferromagnetic"}, "notes_on_the_results": {"notes": ["Those differ slightly, which adds to the error of any difference between the runs, and can by itself fail a check.", "The slab, or the cell that it's set against, may not have kept the crystal's state of spins and orbitals. So its figures are unreliable, and none is given as a value."], "on_the_method": {"known_error": "None applies, since it gives no value."}}, "run_times": {"this_property": ["The learned potential PET-OMat, first guess at the structure, which DFT may not use (6 atoms): 8 s on 4 vCPUs (AMD EPYC).", "The learned potential PET-OMat, screening and relaxations of candidate slabs, 3 runs (at most 96 atoms): from 50 s (1 face) to 4.2 min (13 faces) on 16 vCPUs (Intel Xeon), summing to 6.1 min.", "r²SCAN relaxation in a fixed cell, 4 runs (spin-polarised, cell with vacuum): from 42 s (12 atoms, 84 k-points, 6 steps) to 1.7 min (24 atoms, 48 k-points, 7 steps) on 16 vCPUs (AMD EPYC), summing to 5.7 min.", "r²SCAN single point, 10 runs (spin-polarised): from 29 s (6 atoms, 2,160 k-points) to 1.9 min (24 atoms, 90 k-points, cell with vacuum) on 16 vCPUs (AMD EPYC), summing to 10 min.", "r²SCAN relaxation in a fixed cell, with its SCF unconverged (24 atoms, 42 k-points, spin-polarised, cell with vacuum, 3 steps): 19 min on 16 vCPUs (AMD EPYC).", "r²SCAN relaxation in a fixed cell (24 atoms, 42 k-points, spin-polarised, cell with vacuum, 25 steps): 71 min on 32 vCPUs (AMD EPYC).", "Together these used 49 vCPU-hours.", "These runs were for 5 cuts of its faces together."]}}